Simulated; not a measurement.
{"formula": "CrNpCl6", "space_group": "C2/m", "property": "relaxed structure and formation energy", "method": {"name": "r²SCAN+U+rVV10 (U = 1 eV on Cr)", "program": "dft", "known_error": "On oxides and halides with a U in our tests, it missed measured formation enthalpies by 0.03 eV per atom and volumes by 2% on average."}, "notes": ["A learned potential took the relaxation's first steps, and DFT finished it. No distortion of lower symmetry was looked for, except any that an order of spins or orbitals brings, so the crystal may be unstable against one.", "The values with spin–orbit coupling rest on a further run, with no atom moved and the spins started along c. All the others leave it out. With Pa to Cm we haven't tested the coupling's effect on the formation energy against measurement, and it can differ much between functionals and between programs.", "The hull is built from a list of measured and predicted phases of these elements, in the same method. Most of those were relaxed by a learned potential and then loosely by DFT, which in a few left the potential's cell as it was.", "The energies of the metals with a U, and of O₂, F₂ and Cl₂, each have a shift that is fitted to measured formation enthalpies.", "A label such as Cl1 counts that element's sites, in the structure's order.", "The formation energy is relative to Cr's fitted energy, α-Np and Cl₂'s fitted energy.", "Our list of phases has no other structure of this formula, so none was compared.", "A partly filled 5f shell has several states in r²SCAN, and a calculation can end in one that is up to 0.1 eV per atom above the lowest, with another gap and another ranking of the magnetic orders.", "The moments on neptunium are the spins alone, without the orbital moment, which opposes the spin and is usually as large or larger. The real moments on neptunium, and their order, may be quite different, or they may vanish.", "Neptunium has no stable isotope, so this crystal is radioactive.", "With spin–orbit coupling a gap in r²SCAN+U+rVV10 is usually too narrow, so it needn't be nearer the real one than the gap without.", "r²SCAN+U+rVV10 can choose the wrong magnetic order, or give one to a crystal that really has none."], "caution": "Some of these results are doubtful; see the notes after them.", "structure": {"cell": {"a": 6.411, "b": 10.584, "c": 6.275, "beta": 105.71}, "sites": [["Cr", "2a", 0, 0, 0], ["Np", "2d", 0, 0.5, 0.5], ["Cl", "4i", 0.2513, 0, 0.7802], ["Cl", "8j", 0.2058, 0.1584, 0.231]], "relaxed_in": "r²SCAN+U+rVV10 (U = 1 eV on Cr)", "before_relaxation": {"source": "a calculated one from the Alexandria database", "space_group": "C2/m", "cell": {"a": 6.381, "b": 12.353, "c": 6.37, "beta": 107.41}, "sites": [["Cr", "2a", 0, 0, 0], ["Np", "2d", 0, 0.5, 0.5], ["Cl", "4i", 0.2474, 0, 0.7556], ["Cl", "8j", 0.2226, 0.1377, 0.2249]]}}, "values": {"formation_energy_eV_per_atom": -1.831, "energy_above_hull_meV_per_atom": 107, "band_gap_eV": 0.19, "gap_is_direct": true, "least_direct_gap_eV": 0.19, "density_g_per_cm3": 4.07, "volume_Å3_per_atom": 25.62, "magnetic_order": "ferromagnetic", "kind_of_order_is_decided_in_this_method": false, "net_moment_μB_per_formula_unit": 7.0, "formation_energy_with_spin_orbit_eV_per_atom": -1.805, "band_gap_with_spin_orbit_eV": 0.0, "dimensions_of_bonding": 2, "is_polar": false, "nearest_neighbours_Å": {"Cr–Cl": 2.37, "Np–Cl": 2.67}, "neighbours": {"Cr": "6 Cl (4 at 2.37 and 2 at 2.39 Å) [CrCl₆ octahedron]", "Np": "6 Cl (2 at 2.67 and 4 at 2.74 Å) [NpCl₆ octahedron, angles 76 to 104°]", "Cl1": "1 Cr at 2.39 Å and 1 Np at 2.67 Å", "Cl2": "1 Cr at 2.37 Å and 1 Np at 2.74 Å"}, "shortest_distances_of_other_pairs_Å": {"Cr–Np": 3.83}, "lowest_mixture_of_other_formulas": [{"formula": "CrCl3", "space_group": "R-3", "share_of_atoms": 0.5, "formation_energy_eV_per_atom": -1.428, "structure_is_from": "the Materials Project"}, {"formula": "NpCl3", "space_group": "P6_3/m", "share_of_atoms": 0.5, "formation_energy_eV_per_atom": -2.449, "structure_is_from": "the Materials Project"}], "energy_above_that_mixture_meV_per_atom": 107}, "notes_on_the_results": {"notes": ["Through its 6 Cl, Cr shares edges with 2 Np, and corners with 2 Np. Through its 6 Cl, Np shares edges with 2 Cr, and corners with 2 Cr.", "The strongest bonds, judged by their lengths, form layers, and the shortest contact between those is Cl–Cl at 3.63 Å.", "The magnetic order is undecided, since the lowest states are too close to rank with confidence.", "Occupations of the d shells' natural orbitals, out of 1 for each spin, with U = 1 eV on Cr: Cr, majority 0.98 × 3, 0.45, 0.38 and minority 0.24, 0.21, 0.08, 0.07 × 2.", "The electrons with a U may settle in several states, and this is the lowest that a search found in this cell.", "The band gap is direct, at Γ. Both edges of the gap belong to the majority spin. The conduction bands are as low at the zone-boundary point k = (0.5, 0.5, −0.5), to within 0.01 eV. r²SCAN puts the filled 5f levels of neptunium too high and the empty ones too low, so the real gap may be much wider than r²SCAN's, as it was by 1.5 to 2 eV in our tests of three dioxides. Here k is in the reciprocal axes of the conventional cell.", "With spin–orbit coupling any gap is at most 0.03 eV."]}, "run_times": {"relaxation_and_ground_state": ["The learned potential PET-OMat, first guess at the structure, which DFT may not use (8 atoms): 7 s on 4 vCPUs (AMD EPYC).", "r²SCAN+U+rVV10 single point, 14 runs (8 atoms, spin-polarised): from 30 s (3×3×3 k-mesh, light settings) to 2.4 min (80 k-points, light settings) on 4 vCPUs (Intel Xeon), summing to 16 min.", "r²SCAN+U+rVV10 single point, 12 runs (spin-polarised): from 24 s (16 atoms, 32 k-points, light settings) to 2.0 min (16 atoms, 48 k-points, light settings) on 16 vCPUs (Intel Xeon), summing to 11 min.", "r²SCAN+U+rVV10 search for the lowest filling of the orbitals, 2 runs (8 atoms, spin-polarised, light settings): 37 s (18 k-points) and 5.4 min (12 k-points) on 4 vCPUs (Intel Xeon).", "r²SCAN+U+rVV10 relaxation, 6 runs (spin-polarised): from 46 s (8 atoms, 96 k-points, 2 steps) to 5.4 min (8 atoms, 80 k-points, 18 steps) on 16 vCPUs (Intel Xeon), summing to 17 min.", "r²SCAN+U+rVV10 single point with band energies, 4 runs (8 atoms, 192 k-points, spin-polarised): from 30 s (bands at 8 k-points) to 52 s (bands at 195 k-points) on 16 vCPUs (Intel Xeon), summing to 2.5 min.", "r²SCAN+U+rVV10 single point with band energies (8 atoms, 63 k-points, bands at 15 k-points, spin-polarised): 1.7 min on 4 vCPUs (Intel Xeon).", "r²SCAN+U+rVV10+SOC single point with band energies (8 atoms, 63 k-points, bands at 15 k-points): 59 s on 16 vCPUs (Intel Xeon).", "Together these used 10 vCPU-hours."]}}